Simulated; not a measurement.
{"step": "Ru(PF3)4* → Ru(PF3)3* + PF3*", "face": "Ru(0001)", "about": "Part of a network of reactions for the thermal atomic layer deposition of Ru on itself. The slab was cut from the crystal at rev-vdW-DF2's lattice (a = 2.711, c = 4.276 Å), and is 6.4 Å thick, with its lowest 50% of atoms held. In rev-vdW-DF2's tests of this slab with Cl, CO and an adatom, a finer k-mesh than the energies' moved an energy of adsorption by up to 0.01 eV (0.5%), a wider cell (where the site was the same) by 0.01 eV (0.6%), and more held layers by 0.07 eV (3.3%), where the percentages are of those energies' mean size.", "method": "Plane-wave PAW DFT in our DFT code. rev-vdW-DF2 made the structures and vibrations, from starts that learned potentials proposed, and r²SCAN+rVV10, optB88-vdW and RPBE are single points on those structures. optB88-vdW is close kin to rev-vdW-DF2, so their agreement shows little, and RPBE has no dispersion, so it binds large fragments too weakly. A star marks what is adsorbed. Each fragment is alone in its cell on a clean face, where a film that grows is crowded and rough. Energies are electronic, with no zero-point energy unless they say so. The slab is Ru100, with its lowest 50 atoms held, in a cell of 1.59 nm² by 25 Å, with a dipole correction. Its k-mesh is 2×2 shifted for structures and 3×3 shifted for energies, which are extrapolated from a Gaussian smearing of 0.2 eV. Each energy had a search for lower electronic states. rev-vdW-DF2's also tested for a magnet, and the other methods have spin only where it found one. Wavenumbers are with the slab held still, so by the reduced mass the stretch of a bond to one of its atoms is too low, by up to about half where that atom is much the lighter. Reactants and products are each at their lowest found, and apart, from runs that aren't among those timed here. Atoms count as bonded within 1.22 times the sum of their covalent radii plus 0.1 Å, and hollows of different stacking aren't told apart.", "search": "The learned potential PET-MAD began 18 scans and 40 guesses with the bonds half made, and refined the lowest, which it also tried at 24 other places. Another learned potential climbed from 32 copies of the lowest tops. DFT tried 1 of the lowest paths, and a lower one may exist. Moves between sites and conformers are taken to be faster than the step. One calculator jumped between all these structures, which is the likely cause of any warning on its trajectory's energy.", "known_errors": ["Against 15 barriers of small molecules on Ru, Rh, Ir and NiAl, derived from measurements (three are those of functionals that match molecular beams, one of them RPBE), the mean absolute error was 0.41 eV (46% of the mean size) in rev-vdW-DF2, 0.50 (55%) in r²SCAN+rVV10, 0.35 (39%) in optB88-vdW and 0.16 (18%) in RPBE. On average rev-vdW-DF2 put the 7 from the gas 0.56 eV (77%) too low, the 5 splittings on the surface 0.29 eV (31%) too low and the 3 recombinations 0.28 eV (22%) too high. In rev-vdW-DF2, 29 differences between them of over 0.2 eV (0.87 on average) were 58% off, and 86% had the right sign. So rev-vdW-DF2 missed our pass mark (0.2 eV and 25%, with differences under 50% off and 85% right in sign). RPBE met it. Trends between faces are barely tested. No measured case had a halogen, a precursor or a large ligand, or was on Mo or a silicide.", "In all 26 whole reactions that were checked against tabulated enthalpies (of metal halides, carbonyls and RuO₄), all four methods put the way from the gaseous precursor to the film too far uphill, by a mean 1.6 to 1.9 eV a molecule (47% to 57% of the mean size). Their spread doesn't show this error, and how it's shared among the steps is unknown.", "A random 162 steps were searched again on PET-MAD alone, about three times as hard and from another seed. In rev-vdW-DF2 its top was over 0.1 eV lower (about 14% of a typical barrier) in 24, and that much higher in 11. Only 10 of the lower ones were converged saddles that lead to the products, and those were at most 0.5 eV lower.", "As a test of the program alone, VASP made r²SCAN+rVV10 single points on the same structures for 1099 steps of smaller fragments without spin. Its barriers differed from our DFT code's by a mean 0.004 eV (0.6% of their mean size), and by at most 0.03."], "outcome": "The top is a saddle that was converged on DFT's forces, with a negative curvature along its mode. DFT relaxations from its two sides gave the structures before and after it. Those could stop at 0.05 eV/Å, so either may be a shelf and no true minimum.", "top_above_the_reactants_eV": {"rev-vdW-DF2": 0.03, "r²SCAN+rVV10": 0.01, "optB88-vdW": 0.05, "RPBE": 0.07, "range": "0.06 eV, of values near zero (0.04 eV without RPBE)"}, "reaction_energy_eV": {"rev-vdW-DF2": -1.27, "r²SCAN+rVV10": -1.18, "optB88-vdW": -1.29, "RPBE": -1.86, "range": "0.68 eV, 49% of their mean size (0.11 eV without RPBE)", "signs": "agree"}, "rates": {"about": "By transition-state theory, at kT/h over the highest in free energy of the top and the two sides, with no tunnelling, diffusion or count of equivalent paths. Where two fragments meet, a constant is per site, and is to be multiplied by both coverages. The adsorbate's atoms vibrate harmonically on a rigid slab, with imaginary modes and those under 50 cm⁻¹ raised to that, which understates the entropy of what is loosely bound.", "°C": [200, 300, 400], "forward": {"rev-vdW-DF2_zero_point_change_to_the_top_eV": -0.01, "rev-vdW-DF2_prefactor_over_the_top_at_300_°C_per_s": "1.4e+12", "log10_rate_constant_per_s": {"rev-vdW-DF2": [11.9, 11.9, 12.0], "r²SCAN+rVV10": [12.0, 12.1, 12.1], "optB88-vdW": [11.7, 11.8, 11.8], "RPBE": [11.4, 11.5, 11.6], "range": [0.6, 0.6, 0.5], "range_without_RPBE": [0.3, 0.3, 0.3]}}, "backward": {"rev-vdW-DF2_zero_point_change_to_the_top_eV": -0.02, "rev-vdW-DF2_prefactor_over_the_top_at_300_°C_per_s": "5.3e+10", "log10_rate_constant_per_s": {"rev-vdW-DF2": [-2.9, -0.6, 1.1], "r²SCAN+rVV10": [-1.8, 0.4, 1.9], "optB88-vdW": [-3.4, -0.9, 0.8], "RPBE": [-9.7, -6.1, -3.6], "range": [7.9, 6.5, 5.5], "range_without_RPBE": [1.6, 1.3, 1.1]}}}, "in_rev-vdW-DF2": {"apart": {"Ru(PF3)4*": "Ru to 3 Ru; P to 1 Ru; F to 1 Ru", "Ru(PF3)3*": "Ru to 3 Ru", "PF3*": "P to 1 Ru"}, "along_the_path": {"before": {"eV_against_the_top_on_the_structures_mesh": -0.03, "parting_Ru1–P7_Å": 2.24, "bonded": "Ru to 3 Ru; P to 1 Ru; F to 1 Ru"}, "top": {"eV_against_the_top_on_the_structures_mesh": 0.0, "parting_Ru1–P7_Å": 2.37, "bonded": "Ru to 2 Ru; F to 1 Ru (×2); P to 1 Ru (×2)"}, "after": {"eV_against_the_top_on_the_structures_mesh": -1.01, "parting_Ru1–P7_Å": 4.4, "bonded": "Ru to 3 Ru; P to 1 Ru"}}, "at_the_top": {"bonds_to_the_slab_Å": {"Ru1–Ru(s)": [2.66, 2.71], "F6–Ru(s)": [2.39], "P7–Ru(s)": [2.41], "F8–Ru(s)": [2.31], "P11–Ru(s)": [2.77]}, "own_bonds_Å": {"Ru1–P3": 2.24, "F2–P3": 1.57, "P3–F4": 1.58, "P3–F5": 1.57, "Ru1–P7": 2.37, "F6–P7": 1.64, "P7–F8": 1.68, "P7–F9": 1.63, "Ru1–P11": 2.25, "F10–P11": 1.62, "P11–F12": 1.61, "P11–F13": 1.63, "Ru1–P15": 2.23, "F14–P15": 1.57, "P15–F16": 1.57, "P15–F17": 1.58}, "bader_charge_e": -0.6, "bader_charges_e": {"Ru1": -0.04, "F2": -0.78, "P3": 2.41, "F4": -0.8, "F5": -0.8, "F6": -0.79, "P7": 1.97, "F8": -0.77, "F9": -0.78, "F10": -0.8, "P11": 2.12, "F12": -0.79, "F13": -0.8, "F14": -0.79, "P15": 2.41, "F16": -0.78, "F17": -0.8}, "work_function_eV": {"clean": 5.29, "with_it": 5.46}, "d_band_centre_of_the_bonded_atoms_when_clean_eV": -1.46, "largest_move_of_a_slab_atom_Å": 0.13, "wavenumbers_cm-1": "18 37 38 44 47 50 57 63 74 88 91 102 111 125 145 176 186 187 195 201 207 210 214 218 274 277 290 298 326 344 358 365 371 405 414 481 486 494 505 555 663 675 683 697 722 801 822 829 837 842 868", "structure_Å": "Ru1 0.00 0.00 2.36; F2 -0.96 1.25 5.27; P3 -1.19 1.32 3.71; F4 -1.09 2.89 3.55; F5 -2.76 1.20 3.72; F6 3.22 1.36 2.35; P7 1.62 1.73 2.34; F8 1.83 3.39 2.26; F9 1.67 1.95 3.96; F10 -3.17 -1.31 2.40; P11 -1.58 -1.59 2.58; F12 -1.76 -1.77 4.18; F13 -1.60 -3.21 2.42; F14 2.86 -1.02 3.74; P15 1.29 -1.14 3.78; F16 1.10 -0.95 5.33; F17 1.19 -2.72 3.74; Ru(s) -0.64 -1.11 0.02; Ru(s) 0.79 1.31 0.12; Ru(s) 3.52 1.25 -0.01; Ru(s) 2.12 3.65 -0.02"}}, "notes": ["Whatever has over nine atoms other than H is in a wider cell than the rest. Each energy is taken against its own cell's clean slab."], "doubts": ["Some of these results are doubtful; see the notes after them."], "notes_on_the_results": {"doubts": ["On a rigid slab the saddle has no imaginary mode, so its lowest one is left out of the rates."]}, "run_times": ["a search for a fragment's poses with the learned potential PET-MAD (117 atoms): 1,348 s on 16 vCPUs (AMD EPYC).", "a search for a step's saddles with the learned potential PET-MAD (117 atoms): 1,538 s on 16 vCPUs (AMD EPYC).", "rev-vdW-DF2 search for a saddle and its ends in our DFT code, with the learned potential PET-MAD choosing the steps (117 atoms): 2,425 s on 16 vCPUs (AMD EPYC).", "rev-vdW-DF2 relaxation of a slab in our DFT code (100 atoms): 82 s on 16 vCPUs (AMD EPYC).", "rev-vdW-DF2 single point on a slab in our DFT code, with a search for lower electronic states, 3 runs (100 to 117 atoms): 47 to 1,037 s each on 16 vCPUs (AMD EPYC).", "r²SCAN+rVV10 single point on a slab in our DFT code, with a search for lower electronic states, 2 runs (100 to 117 atoms): 266 to 480 s each on 16 vCPUs (AMD EPYC).", "optB88-vdW single point on a slab in our DFT code, with a search for lower electronic states, 2 runs (100 to 117 atoms): 78 to 108 s each on 16 vCPUs (AMD EPYC).", "RPBE single point on a slab in our DFT code, with a search for lower electronic states, 2 runs (100 to 117 atoms): 54 to 102 s each on 16 vCPUs (AMD EPYC).", "searches for saddles and their ends with a learned potential, and not DFT (117 atoms): 25 s on one shared H100.", "rev-vdW-DF2 force constants of an adsorbate by finite differences in our DFT code, 3 runs (117 atoms): 1,351 to 1,943 s each on 16 vCPUs (AMD EPYC)."]}